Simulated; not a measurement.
{"formula": "Cu3VS4", "space_group": "P-43m", "property": "point defect", "of": {"defect": "Mo on V's site"}, "method": {"name": "HSE06 supercell at one k-point, with the atoms held where r²SCAN left them after a search in PBEsol, and corrected for its size", "program": "VASP 6.6.1, with our DFT code for the band gap and the permittivities, and pydefect 0.10.1 for the correction", "known_error": "Twenty donors' levels were 0.13 eV from measured ones on average, but the eight deeper than 0.1 eV were 0.3 off and the worst 1.2."}, "notes": ["Only the nearest neighbours are listed, so longer bonds may be left out.", "The remaining notes are on the crystal's structure and ground state.", "r²SCAN puts Cu's and Ag's filled d levels too high, so such a compound's gap is typically 0.6 to 1.1 eV too narrow, and can close."], "caution": "Some of these results are doubtful; see the notes after them.", "structure": {"cell": {"a": 5.375}, "sites": [["Cu", "3c", 0, 0.5, 0.5], ["V", "1b", 0.5, 0.5, 0.5], ["S", "4e", 0.2632, 0.2632, 0.2632]], "relaxed_in": "r²SCAN", "starting_structure": "a measured one from the Crystallography Open Database"}, "values": {"host_band_gap_eV": 2.04, "stable_charges": [1, 0], "further_charges_may_be_stable": true, "transition_levels": [{"charges": "+1/0", "above_valence_band_eV": 1.07, "below_conduction_band_eV": 0.97}]}, "ground_state": {"method": "r²SCAN", "program": "our DFT code", "energy_above_hull_meV_per_atom": 0, "magnetic_order": "none"}, "notes_on_the_results": {"notes": ["Charges from +1 to −3 were calculated, in a supercell of 64 atoms whose images lie 10.8 Å apart. There, at one mean-value k-point, away from Γ, VASP relaxed 17 defect structures with PBEsol, and then, with r²SCAN, the best at each charge that the defect held. A relaxation stops, often at its first step in the second functional, once it is predicted to gain under 4 meV more in the first or 8 meV in the second, and that gain is counted. One that runs out of steps may have up to 50 meV left. The size correction (after Kumagai and Oba) uses a static permittivity of 7.2.", "VASP then ran HSE06 on four of the defect's structures and on the perfect cell, with the atoms held. Those are the states that were stable in r²SCAN or might become so, and the hybrid hasn't tested any other charge. The valence-band top is the perfect cell's highest level, moved by r²SCAN's step from its k-point to the true top, and the gap of 2.0 eV is HSE06's by our DFT code.", "As the Fermi level rises through the gap, the defect's charge goes from +1 to 0. (+1/0) lies 1.07 eV above the valence-band top and 0.97 eV below the conduction-band bottom. No negative state was found to be stable in the gap (but no starting structure put a second electron into the first one's distortion).", "Counting from the valence-band top, the study from r²SCAN's energies, in the same gap, has (+1/0) at 1.20 eV. That study's energy at a charge of 0 isn't plain r²SCAN's, whose self-interaction tends to spread a carrier. The trapped electron's energy is taken from its orbital, as calculated in the same structure without that carrier. Not all of that study's levels are settled.", "At a charge of +1, it has 4 S at 2.25 Å and 6 Cu at 2.70 Å, where V had 4 S at 2.20 Å and 6 Cu at 2.69 Å. At a charge of 0, with one unpaired electron and 70% of the atoms' spin on one Mo, it has 4 S at 2.28 Å and 6 Cu at 2.72 Å, where V had 4 S at 2.20 Å and 6 Cu at 2.69 Å.", "With self-interaction taken out, the study in r²SCAN traps an electron 0.84 eV from the conduction-band bottom, at a charge of 0. Methods can differ by half an eV or more on such a carrier, even on one structure.", "Where Mo has a partly filled d or f shell, its levels are less sure, since its structures and spins are r²SCAN's, and a hybrid too can misplace such a shell. At a charge of −1 the extra electrons spread widely from each of the search's usual starting structures that settled in PBEsol, whose conduction band lies too low. So four distorted starting structures were relaxed again at a k-point where that band lies 0.19 eV higher. None gave a settled structure with those electrons localised in the gap. A DX centre isn't ruled out."]}, "run_times": {"this_property": ["Our DFT code, r²SCAN single point (8 atoms, 54 k-points): 7 s on 4 vCPUs (AMD EPYC).", "Our DFT code, HSE06 single point with band energies (8 atoms, 5×5×5 k-mesh, bands at 4 k-points): 64 s on 16 vCPUs (AMD EPYC).", "Our DFT code, r²SCAN single point with band energies (8 atoms, 128 k-points, bands at 4 k-points): 7 s on 4 vCPUs (AMD EPYC).", "Our DFT code, r²SCAN DFPT Γ-point phonons, permittivity and Born charges with their ground state (8 atoms, 5×5×5 k-mesh, further k-points of its own for the field's response): 19 s on 16 vCPUs (AMD EPYC).", "pydefect, finite-size charge corrections, 26 runs: 2 to 4 s each on 4 vCPUs, summing to 66 s.", "Its runs, timed or not, include those on the perfect crystal, and the semilocal search for the defect's structures."]}}